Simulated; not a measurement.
{"formula": "CdAu2F8", "space_group": "P4/mcc", "property": "large polarons", "method": {"name": "r²SCAN, by Fröhlich's model and Feynman's solution of it, from the band masses, the Born charges and the vibrations at Γ", "program": "dft", "known_error": "In our tests on six simple semiconductors and halides, the electrons' coupling lay within 20% of the value that follows from measurements in five (listed by Devreese, arXiv:cond-mat/0004497) and was half of it in CuCl (whose measured phonon we took from memory), and holes, edges of d or f bands and compounds of Pb, Bi or Po weren't tested."}, "notes": ["Spin–orbit coupling is left out. Where an edge is made of the levels of Au, other than s levels, it can change that carrier's mass severalfold, and the other values change with the mass.", "Masses are in electron masses, at the polar phonons' energy from each band edge, and α is the Fröhlich coupling. The model leaves out short-range forces, which can trap a carrier whatever its α.", "The remaining notes are on the crystal's structure and ground state.", "In our tests on compounds of Rh, Ir, Pd, Pt or Au with oxygen or a halogen, the gap in r²SCAN was typically 30 to 50% narrower than HSE06's, which may itself be too wide.", "With spin–orbit coupling a gap in r²SCAN is usually too narrow, so it needn't be nearer the real one than the gap without."], "caution": "The crystal's structure or ground state is in some doubt; see the notes after the results.", "values": {"electron_frohlich_coupling": 4.3, "electron_polaron_binding_meV": 158, "electron_polaron_mass_m_e": 5.0, "hole_frohlich_coupling": null, "hole_polaron_binding_meV": null, "hole_polaron_mass_m_e": null, "mean_longitudinal_polar_phonon_meV": 34}, "structure": {"cell": {"a": 5.755, "c": 10.317}, "sites": [["Cd", "2a", 0, 0, 0.25], ["Au", "4e", 0, 0.5, 0], ["F", "16n", 0.1468, 0.3073, 0.1302]], "relaxed_in": "r²SCAN", "starting_structure": "a measured one from the Crystallography Open Database"}, "ground_state": {"method": "r²SCAN", "program": "dft", "energy_above_hull_meV_per_atom": 0, "magnetic_order": "none"}, "notes_on_the_results": {"notes": ["ε∞ is 2.68 and ε₀ is 4.71, and 1/ε∞ − 1/ε₀, as a mean over directions, is 0.161. The longitudinal polar modes that screen most lie between 12 and 78 meV. One mean stands for them only roughly.", "Electrons, at M: the conductivity mass is 1.5, and α uses ⟨√m⟩² = 1.6. Summed over the polar modes, α is 4.30, and with a mean phonon of 34 meV the length √(ħ/2mω) is 8.3 Å. The polaron is bound by 158 meV, and its mass is 5.0.", "Holes, at M: the conductivity mass is 2.4, and α uses ⟨√m⟩² = 2.4, over 2 bands. Summed over the polar modes, α is 5.25, and with a mean phonon of 34 meV the length √(ħ/2mω) is 6.8 Å. The polaron is bound by 196 meV, and its mass is 11. The bands' mixing, which is left out, would make the polaron heavier. None of these numbers for the holes counts as a value, since in r²SCAN another valley at Γ, or a flat stretch of the band, lies within 0.05 eV of their edge, and the model leaves that out.", "The remaining notes are on the crystal's structure and ground state.", "Learned potentials relaxed some other structures of this formula and put them higher, and DFT didn't calculate them, so one may still be lower."]}, "run_times": {"this_property": ["r²SCAN DFPT Γ-point phonons, permittivity and Born charges with their ground state (22 atoms, 75 k-points, further k-points of its own for the field's response): 88 s on 16 vCPUs (AMD EPYC).", "r²SCAN single point with band energies (22 atoms, 36 k-points, bands at 49 k-points): 10 s on 16 vCPUs (AMD EPYC).", "r²SCAN single point with band energies, 3 runs (22 atoms, 36 k-points, bands at 3 k-points): 11 s each on 4 vCPUs (AMD EPYC), summing to 33 s.", "Together these used 28 vCPU-minutes."]}}